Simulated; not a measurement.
{"formula": "La2Mn2GeSi", "space_group": "P4mm", "property": "magnetic ground state among collinear orders", "method": {"name": "r²SCAN", "program": "dft", "known_error": "On metals of V to Ni other than oxides and halides in our tests, it told rightly whether a magnet has a net moment or is an antiferromagnet in 82 of 96, made strong magnets' net moments 14% too large on average, and gave moments to 13 of 22 that have no magnetic order. Its competing phases and elements may have used any of our builds. Put on one zero, their energies agreed within 0.13 meV per atom in nine of ten, but about one magnetic run in fifty ended in another state."}, "notes": ["The moments are spins alone, and a site's is that within a sphere whose radius is about 0.4 of its atom's shortest bond.", "Plain r²SCAN's moments in the antiferromagnetic metals that we tested were about right where the measured ones are large, but 1 to 2 μB too high where those are about 2 μB or less. Plain r²SCAN also gives moments, small or large, to many metals that have no magnetic order.", "r²SCAN's large moments on Mn made several metals' volumes over 5% too large in our tests."], "caution": "Some of these results are doubtful; see the notes after them.", "values": {"magnetic_order": "antiferromagnetic", "kind_of_order_is_decided_in_this_method": true, "net_moment_μB_per_formula_unit": 0.0, "site_moments_μB": {"Mn": [3.81, -3.81]}, "list_of_orders": [{"order": "the ground state's order (spins opposed in all of the Mn–Mn pairs at 3.00 Å and all at 7.50 Å)", "energy_meV_per_magnetic_atom": -191}, {"order": "spins opposed in all of the Mn–Mn pairs at 3.00 Å and none at 7.50 Å", "energy_meV_per_magnetic_atom": -173}, {"order": "spins opposed in half of the Mn–Mn pairs at 3.00 Å and none at 7.50 Å", "energy_meV_per_magnetic_atom": -74}, {"order": "spins opposed in half of the Mn–Mn pairs at 3.00 Å and all at 7.50 Å", "energy_meV_per_magnetic_atom": -50}, {"order": "parallel spins", "energy_meV_per_magnetic_atom": 0}]}, "structure": {"cell": {"a": 4.243, "c": 7.495}, "sites": [["La", "1a", 0, 0, 0], ["La", "1b", 0.5, 0.5, 0.3194], ["Mn", "2c", 0.5, 0, 0.6672], ["Ge", "1a", 0, 0, 0.4605], ["Si", "1b", 0.5, 0.5, 0.8632]], "relaxed_in": "r²SCAN", "starting_structure": "a calculated one from the Open Quantum Materials Database"}, "ground_state": {"method": "r²SCAN", "program": "dft", "energy_above_hull_meV_per_atom": 12}, "notes_on_the_results": {"notes": ["By their coarse meshes of k-points, the list's energies can be several meV off.", "Spins are opposed in all of the Mn–Mn pairs at 3.00 Å and in none at 4.24 Å.", "This is the lowest state found from 15 collinear starts. The list's distances and energies, per Mn, are from rougher runs with fewer k-points, on one structure close to the final one. With the two compared states relaxed and with the full k-points, this state lies 151 meV per Mn below parallel spins. The list leaves out further states, from +28 up."]}}